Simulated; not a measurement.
{"formula": "Ca6Sn2NS", "space_group": "Fm-3m", "property": "plasma frequency and Fermi velocity", "method": {"name": "r²SCAN+rVV10", "program": "The DFT code and BoltzTraP2 26.3.1", "known_error": "In our tests on 28 metals, its plasma frequencies missed the measured ones by 13% in the median and were mostly too high, most of all in the magnets Fe and FeSn, at 1.7 and 2.6 times the measured."}, "notes": ["BoltzTraP2 interpolated the bands from 84 irreducible k-points. The sums over the Fermi surface are at 300 K, without spin–orbit coupling. The plasma frequency is Drude's, unscreened. All electrons are taken to have one mean free path λ, which isn't calculated. Correlations that make electrons heavier are left out."], "structure": {"cell": {"a": 10.122}, "sites": [["Ca", "24e", 0.2346, 0, 0], ["Sn", "8c", 0.25, 0.25, 0.25], ["N", "4a", 0, 0, 0], ["S", "4b", 0.5, 0.5, 0.5]], "relaxed_in": "r²SCAN+rVV10", "starting_structure": "a calculated one from the Alexandria database"}, "values": {"plasma_frequency_eV": 2.66, "rms_fermi_velocity_1e5_m_per_s": 3.39, "resistivity_times_mean_free_path_1e-16_ohm_m2": 28.8}, "ground_state": {"method": "r²SCAN+rVV10", "program": "dft", "energy_above_hull_meV_per_atom": 29, "magnetic_order": "none"}, "notes_on_the_results": {"notes": ["On their own k-mesh, these sums have 0.61 states per eV and atom at the Fermi level."]}, "run_times": {"this_property": ["r²SCAN+rVV10 single point with band energies, 2 runs (10 atoms, 6×6×6 k-mesh): 10 s (bands at 20 k-points) and 13 s (bands at 35 k-points) on 4 vCPUs (AMD EPYC).", "r²SCAN+rVV10 single point with band energies, 3 runs (10 atoms, 6×6×6 k-mesh): from 8 s (bands at 84 k-points) to 14 s (bands at 320 k-points) on 16 vCPUs (AMD EPYC), summing to 34 s.", "BoltzTraP2, band interpolation and Boltzmann transport, 3 runs (10 atoms, 3 bands): from 3 s (35 irreducible k-points) to 4 s (84 irreducible k-points) on 4 vCPUs (AMD EPYC), summing to 11 s.", "Together these used 11 vCPU-minutes."]}}